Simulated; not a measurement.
{"formula": "CaBr2·6H2O", "space_group": "P321", "property": "effective masses", "method": {"name": "r²SCAN+rVV10 without spin–orbit coupling or phonons, as the bare bands' conductivity masses, averaged over each edge's carriers at 300 K", "program": "The DFT code and BoltzTraP2 26.3.1", "known_error": "In our tests against HSE06 with spin–orbit coupling, r²SCAN's mean masses were 8% off for the electrons of 12 semiconductors and 13% off for the holes of nine, which were mostly too light."}, "notes": ["A carrier's mass is the harmonic mean over directions.", "The distance to the next band is the least at one k-point, among the states within 0.1 eV of the edge.", "Values are capped at 50 mₑ. A heavier mass is only rough, and the interpolation's noise can make it far too light.", "The remaining notes are on the crystal's structure and ground state.", "The gap in r²SCAN+rVV10 is typically 20 to 30% too narrow, by our tests."], "structure": {"cell": {"a": 8.053, "c": 3.903}, "sites": [["Ca", "1a", 0, 0, 0], ["O", "3e", 0.3015, 0, 0], ["O", "3f", 0.7952, 0, 0.5], ["H", "6g", 0.0968, 0.4229, 0.0984], ["H", "6g", 0.1097, 0.7759, 0.5286], ["Br", "2d", "1/3", "2/3", 0.4447]], "relaxed_in": "r²SCAN+rVV10", "starting_structure": "a measured one from the Crystallography Open Database"}, "values": {"electron_mass_mₑ": 0.42, "electron_masses_by_direction_mₑ": {"in the ab plane": 0.42, "along c": 0.43}, "electron_density_of_states_mass_mₑ": 0.42, "effective_density_of_conduction_states_at_300_K_per_cm3": 6.8e+18, "conduction_bottom_at": "Γ", "distance_to_the_next_conduction_band_eV": 2.03, "hole_mass_mₑ": 1.6, "hole_masses_by_direction_mₑ": {"in the ab plane": "over 50", "along c": 0.54}, "hole_density_of_states_mass_mₑ": 5.8, "effective_density_of_valence_states_at_300_K_per_cm3": 3.5e+20, "valence_top_at": "Γ", "distance_to_the_next_valence_band_eV": 0.0}, "ground_state": {"method": "r²SCAN+rVV10", "program": "dft", "energy_above_hull_meV_per_atom": 0, "magnetic_order": "none"}, "notes_on_the_results": {"notes": ["Holes, whose edge lies at Γ: 55 mₑ in the ab plane and 0.54 along c, with a harmonic mean of 1.59. Their density-of-states mass, with all bands and valleys, is 5.80 mₑ. At the edge's own wavevector, the next band lies 0.10 eV lower. Among the states within 0.1 eV of the edge, that vertical distance falls to zero.", "The remaining notes are on the crystal's structure and ground state.", "Its volume ends 5% smaller than in the measured structure from which it began. The calculation leaves out thermal and zero-point expansion."]}, "run_times": {"this_property": ["r²SCAN+rVV10 single point with band energies, 5 runs (21 atoms, 45 k-points): from 5 s (bands at 40 k-points) to 27 s (bands at 320 k-points) on 16 vCPUs (AMD EPYC), summing to 78 s.", "BoltzTraP2, band interpolation and Boltzmann transport (21 atoms, 3 bands, 352 irreducible k-points): 3 s on 4 vCPUs (Intel Xeon).", "Together these used 21 vCPU-minutes."]}}